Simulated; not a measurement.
{"formula": "K2Li2PaSe4", "space_group": "C2/m", "property": "altermagnetism and spin splitting", "method": {"name": "r²SCAN+rVV10", "program": "dft", "known_error": "Its classing of a given order agreed with a second analysis for all 137 antiferromagnets in our tests, so it is as sure as the calculated order and structure."}, "notes": ["The values leave out spin–orbit coupling.", "The remaining notes are on the crystal's structure and ground state.", "Few compounds of Pa have been made, so a missing competing phase is likelier than usual.", "A partly filled 5f shell has several states in r²SCAN, and a calculation can end in one that is up to 0.1 eV per atom above the lowest, with another gap and another ranking of the magnetic orders.", "The moments on protactinium are the spins alone, without the orbital moment, which opposes the spin and is usually as large or larger. The real moments on protactinium, and their order, may be quite different, or they may vanish.", "r²SCAN puts the filled 5f levels of protactinium too high and the empty ones too low, so the real gap may be much wider than r²SCAN's.", "With spin–orbit coupling a gap in r²SCAN+rVV10 is usually too narrow, so it needn't be nearer the real one than the gap without.", "r²SCAN+rVV10 can choose the wrong magnetic order, or give one to a crystal that really has none."], "values": {"is_altermagnet": false, "largest_spin_moment_within_a_sphere_μB": 0.98}, "structure": {"cell": {"a": 15.361, "b": 4.246, "c": 7.719, "beta": 110.54}, "sites": [["K", "4i", 0.1384, 0, 0.5634], ["Li", "4i", 0.3169, 0, 0.0101], ["Pa", "2a", 0, 0, 0], ["Se", "4i", 0.1979, 0, 0.1778], ["Se", "4i", 0.4833, 0, 0.2401]], "relaxed_in": "r²SCAN+rVV10", "starting_structure": "a calculated one from the Alexandria database"}, "ground_state": {"method": "r²SCAN+rVV10", "program": "dft", "energy_above_hull_meV_per_atom": 3, "magnetic_order": "antiferromagnetic"}, "notes_on_the_results": {"notes": ["In the calculated order, spins are opposed in all of the Pa–Pa pairs at 4.25 Å. The real crystal's pattern can be another.", "It isn't an altermagnet, since a translation takes one spin's atoms to the other's, which makes the two spins' bands the same at every k-point. None of the orders that were searched is one."]}}